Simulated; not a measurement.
{"step": "Al(N(CH3)2)2* + RhF6* → Al(N(CH3)2)2F* + RhF5*", "face": "RhAl(110)", "about": "Part of a network of reactions for the thermal atomic layer deposition of RhAl on itself. The slab was cut from the crystal at rev-vdW-DF2's lattice (a = 2.990 Å), and is 6.4 Å thick, with its lowest 50% of atoms held and Al and Rh outermost. In rev-vdW-DF2 it had the lowest surface energy of 8 endings of 5 low-index faces that aren't polar, each in its smallest cell, at chemical potentials midway between those of the film's equilibria with its two neighbouring solids. In rev-vdW-DF2's tests of this slab with Cl, CO and an adatom, a finer k-mesh than the energies' moved an energy of adsorption by up to 0.04 eV (2.3%), a wider cell (where the site was the same) by 0.009 eV (0.5%), and more held layers by 0.06 eV (3.7%), where the percentages are of those energies' mean size.", "method": "Plane-wave PAW DFT in our DFT code. rev-vdW-DF2 made the structures and vibrations, from starts that learned potentials proposed, and r²SCAN+rVV10, optB88-vdW and RPBE are single points on those structures. optB88-vdW is close kin to rev-vdW-DF2, so their agreement shows little, and RPBE has no dispersion, so it binds large fragments too weakly. A star marks what is adsorbed. Each fragment is alone in its cell on a clean face, where a film that grows is crowded and rough. Energies are electronic, with no zero-point energy unless they say so. The slab is Al56Rh56, with its lowest 56 atoms held, in a cell of 1.77 nm² by 25 Å, with a dipole correction. Its k-mesh is 2×2 shifted for structures and 2×2 shifted for energies, which are extrapolated from a Gaussian smearing of 0.2 eV. Each energy had a search for lower electronic states. rev-vdW-DF2's also tested for a magnet, and the other methods have spin only where it found one. Wavenumbers are with the slab held still, so by the reduced mass the stretch of a bond to one of its atoms is too low, by up to about half where that atom is much the lighter. Reactants and products are each at their lowest found, and apart, from runs that aren't among those timed here. For a metal complex that any cycle doses, a whole silane, H2, O2, O3 and N2O, that is only among the forms in which it lands from the gas. Atoms count as bonded within 1.22 times the sum of their covalent radii plus 0.1 Å, and hollows of different stacking aren't told apart.", "search": "The learned potential PET-MAD began 36 scans and 80 guesses with the bonds half made, and refined the lowest. Another learned potential climbed from 32 copies of the lowest tops. DFT tried 1 of the lowest paths, and a lower one may exist. Moves between sites and conformers are taken to be faster than the step. One calculator jumped between all these structures, which is the likely cause of any warning on its trajectory's energy.", "known_errors": ["Against 15 barriers of small molecules on Ru, Rh, Ir and NiAl, derived from measurements (three are those of functionals that match molecular beams, one of them RPBE), the mean absolute error was 0.41 eV (46% of the mean size) in rev-vdW-DF2, 0.50 (55%) in r²SCAN+rVV10, 0.35 (39%) in optB88-vdW and 0.16 (18%) in RPBE. On average rev-vdW-DF2 put the 7 from the gas 0.56 eV (77%) too low, the 5 splittings on the surface 0.29 eV (31%) too low and the 3 recombinations 0.28 eV (22%) too high. In rev-vdW-DF2, 29 differences between them of over 0.2 eV (0.87 on average) were 58% off, and 86% had the right sign. So rev-vdW-DF2 missed our pass mark (0.2 eV and 25%, with differences under 50% off and 85% right in sign). RPBE met it. Trends between faces are barely tested. No measured case had a halogen, a precursor or a large ligand, or was on Mo or a silicide.", "In all 26 whole reactions that were checked against tabulated enthalpies (of metal halides, carbonyls and RuO₄), all four methods put the way from the gaseous precursor to the film too far uphill, by a mean 1.6 to 1.9 eV a molecule (47% to 57% of the mean size). Their spread doesn't show this error, and how it's shared among the steps is unknown.", "A random 162 steps were searched again on PET-MAD alone, about three times as hard and from another seed. In rev-vdW-DF2 its top was over 0.1 eV lower (about 14% of a typical barrier) in 24, and that much higher in 11. Only 10 of the lower ones were converged saddles that lead to the products, and those were at most 0.5 eV lower.", "As a test of the program alone, VASP made r²SCAN+rVV10 single points on the same structures for 1099 steps of smaller fragments without spin. Its barriers differed from our DFT code's by a mean 0.004 eV (0.6% of their mean size), and by at most 0.03."], "outcome": "On the lowest proposed path DFT couldn't converge this step's saddle, so the barrier is only an estimate, which may be too high or too low. The top is no stationary point: DFT relaxed it with its reacting coordinates held where PET-MAD's path was highest, and with springs on any other bond within the adsorbate that was about to part. ", "reaction_energy_eV": {"rev-vdW-DF2": -4.14, "r²SCAN+rVV10": -4.36, "optB88-vdW": -4.34, "RPBE": -4.0, "range": "0.36 eV, 9% of their mean size (0.22 eV without RPBE)", "signs": "agree"}, "in_rev-vdW-DF2": {"apart": {"Al(N(CH3)2)2*": "Al to 2 Al and 2 Rh; N to 1 Al (×2)", "RhF6*": "Rh to 1 Al; F to 1 Al (×3)", "Al(N(CH3)2)2F*": "Al to 2 Al and 1 Rh; N to 1 Al (×2)", "RhF5*": "Rh to 1 Rh; F to 1 Al (×4)"}, "at_the_top": {"bonds_to_the_slab_Å": {"Al1–Rh(s)": [2.52, 2.65], "Al1–Al(s)": [2.75, 2.9], "N15–Al(s)": [2.04], "Rh20–Al(s)": [3.13], "F21–Al(s)": [1.78], "F24–Al(s)": [1.91], "F25–Al(s)": [1.87]}, "own_bonds_Å": {"Al1–N6": 1.81, "C2–N6": 1.45, "N6–C7": 1.46, "Al1–N15": 1.95, "C11–N15": 1.49, "N15–C16": 1.48, "Rh20–F21": 2.07, "Rh20–F22": 1.89, "Rh20–F23": 1.9, "Rh20–F24": 2.13, "Rh20–F25": 2.12, "Rh20–F26": 1.89}, "bader_charge_e": -1.8, "bader_charges_e": {"Al1": 2.05, "C2": 0.34, "N6": -1.36, "C7": 0.32, "C11": 0.28, "N15": -1.5, "C16": 0.29, "Rh20": 1.64, "F21": -0.82, "F22": -0.54, "F23": -0.56, "F24": -0.78, "F25": -0.8, "F26": -0.55}, "work_function_eV": {"clean": 5.02, "with_it": 5.75}, "d_band_centre_of_the_bonded_atoms_when_clean_eV": -1.62, "largest_move_of_a_slab_atom_Å": 0.47, "wavenumbers_cm-1": "22 33 45 61 69 78 82 92 105 109 115 120 139 157 174 176 179 188 197 201 215 216 225 230 248 266 278 290 298 323 330 345 357 380 399 451 470 506 568 584 598 616 875 947 1009 1032 1059 1074 1084 1099 1133 1135 1200 1226 1383 1387 1398 1409 1416 1418 1421 1432 1437 1438 1450 1461 2864 2880 2895 2904 2907 2934 2957 2965 2970 2983 2984 3043", "structure_Å": "Al1 0.00 0.00 1.98; C2 2.03 -1.52 3.41; H3 1.99 -2.63 3.42; H4 2.55 -1.20 4.33; H5 2.65 -1.20 2.56; N6 0.70 -0.94 3.35; C7 -0.11 -1.36 4.49; H8 0.32 -0.97 5.44; H9 -1.15 -1.02 4.40; H10 -0.15 -2.46 4.57; C11 -2.55 0.99 3.08; H12 -2.92 0.05 2.64; H13 -3.31 1.78 2.95; H14 -2.41 0.82 4.16; N15 -1.27 1.40 2.45; C16 -0.67 2.50 3.25; H17 -0.52 2.17 4.30; H18 0.31 2.79 2.84; H19 -1.33 3.38 3.25; Rh20 -2.72 -4.14 3.10; F21 -1.39 -3.19 1.83; F22 -3.96 -5.06 4.19; F23 -3.04 -2.45 3.91; F24 -2.65 -5.82 1.79; F25 -4.27 -3.99 1.66; F26 -1.22 -4.50 4.19; Al(s) -1.40 1.82 0.46; Al(s) 1.13 -1.72 -0.08; Rh(s) -1.30 -0.77 -0.20; Rh(s) 1.07 0.87 -0.13; Al(s) -3.76 -5.24 0.36; Al(s) -1.29 -3.37 0.06"}}, "notes": ["RhF6* is taken as it lands from the gas, with no full bond from its Rh to the slab. A form with one may be much lower, and may be the one in which it lands on another face.", "Whatever has over nine atoms other than H is in a wider cell than the rest. Each energy is taken against its own cell's clean slab.", "Past the top further bonds part, to give Al(N(CH3)2)2F2* + RhF4*, so the path doesn't end at the equation's products, and any backward rate follows only from detailed balance.", "In rev-vdW-DF2, r²SCAN+rVV10, optB88-vdW, RPBE the top lies below the reactants or the products, so the barrier is only the rise to the higher of those."], "notes_on_the_results": {"doubts": ["The minimum just before the top, with the reactants side by side, lies 0.53 eV below them apart, so the barrier from there is that much higher."]}, "run_times": ["a search for a fragment's poses with the learned potential PET-MAD (131 atoms): 821 s on 16 vCPUs (Intel Xeon).", "a search for a step's saddles with the learned potential PET-MAD (138 atoms): 3,192 s on 16 vCPUs (Intel Xeon).", "rev-vdW-DF2 search for a saddle and its ends in our DFT code, with the learned potential PET-MAD choosing the steps (138 atoms): 13,275 s on 16 vCPUs (AMD EPYC).", "rev-vdW-DF2 relaxation of a slab in our DFT code (112 atoms): 67 s on 16 vCPUs (AMD EPYC).", "rev-vdW-DF2 single point on a slab in our DFT code, with a search for lower electronic states, 3 runs (112 to 138 atoms): 44 to 1,336 s each on 16 vCPUs (AMD EPYC, Intel Xeon).", "r²SCAN+rVV10 single point on a slab in our DFT code, with a search for lower electronic states, 2 runs (112 to 138 atoms): 207 to 474 s each on 16 vCPUs (AMD EPYC, Intel Xeon).", "optB88-vdW single point on a slab in our DFT code, with a search for lower electronic states, 2 runs (112 to 138 atoms): 58 to 81 s each on 16 vCPUs (AMD EPYC).", "RPBE single point on a slab in our DFT code, with a search for lower electronic states, 2 runs (112 to 138 atoms): 45 to 150 s each on 16 vCPUs (AMD EPYC, Intel Xeon).", "searches for saddles and their ends with a learned potential, and not DFT (138 atoms): 59 s on one shared H100.", "rev-vdW-DF2 force constants of an adsorbate by finite differences in our DFT code, 5 runs (138 atoms): 819 to 2,402 s each on 16 vCPUs (AMD EPYC, Intel Xeon)."]}